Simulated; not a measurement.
{"formula": "MnPd8Zn2", "space_group": "Immm", "property": "electric field gradients and quadrupole couplings", "method": {"name": "r²SCAN", "program": "our DFT code", "known_error": "In our tests on 74 crystals, none a known magnet or with a U, 83 quadrupole couplings lay typically 10% from the measured ones, but small ones can be far off, and in four salts with nearly degenerate d orbitals Fe's Mössbauer splittings were mostly 1.6 to 3 times too large."}, "notes": ["The gradients are for atoms at rest. Vzz is the tensor's principal value of largest size. A coupling is the size of eQVzz/h, for the isotope's tabulated quadrupole moment Q (Stone, IAEA, INDC(NDS)-0833, 2021). A site's number counts its element's sites in the structure's order.", "The gradients are those of the magnetic state, whose order, uneven filling of the orbitals or slight distortion can give a site a gradient or an asymmetry that the structure's symmetry forbids. Where it makes a site's atoms differ, the largest is given. An NQR line leaves out the hyperfine field of that order, which would split it.", "The remaining notes are on the crystal's structure and ground state.", "r²SCAN can give a metal moments that are too large, or that the real one lacks, and can choose the wrong order."], "caution": "Some of these results are doubtful; see the notes after them.", "structure": {"cell": {"a": 4.061, "b": 6.847, "c": 11.873}, "sites": [["Mn", "2a", 0, 0, 0], ["Pd", "4h", 0, 0.1967, 0.5], ["Pd", "4j", 0.5, 0, 0.1482], ["Pd", "8l", 0, 0.2792, 0.1591], ["Zn", "4i", 0, 0, 0.3066]], "relaxed_in": "r²SCAN", "starting_structure": "a calculated one from the Alexandria database"}, "values": {"sites": {"Mn": {"Vzz_1e21_V_per_m2": 0.9, "asymmetry": 0.21, "Vzz_axis": "along b", "isotope": "55Mn", "quadrupole_coupling_size_MHz": 7.18, "highest_NQR_line_MHz": 2.13}, "Pd1": {"Vzz_1e21_V_per_m2": -0.67, "asymmetry": 0.48, "isotope": "105Pd", "quadrupole_coupling_size_MHz": 10.7, "highest_NQR_line_MHz": 3.07}, "Pd2": {"Vzz_1e21_V_per_m2": -3.36, "asymmetry": 0.13, "isotope": "105Pd", "quadrupole_coupling_size_MHz": 53.7, "highest_NQR_line_MHz": 16.1}, "Pd3": {"Vzz_1e21_V_per_m2": 2.06, "asymmetry": 0.74, "isotope": "105Pd", "quadrupole_coupling_size_MHz": 32.9, "highest_NQR_line_MHz": 9.09}, "Zn": {"Vzz_1e21_V_per_m2": -0.87, "asymmetry": 0.9, "isotope": "67Zn", "quadrupole_coupling_size_MHz": 2.55, "highest_NQR_line_MHz": 0.686}}}, "ground_state": {"method": "r²SCAN", "program": "our DFT code", "energy_above_hull_meV_per_atom": 73, "magnetic_order": "ferromagnetic"}, "notes_on_the_results": {"notes": ["By Löwdin's projections, Mn's d orbitals hold 5.41 electrons, and dxy + dx²−y² − (dxz + dyz)/2 − dz² is +0.02, with z along the axis of Vzz. These counts move charge from anions to cations, so they compare only between sites with like neighbours, and to about 0.03 electron. A positive imbalance makes Vzz more positive, but uneven p orbitals, which aren't counted, often outweigh it.", "The gradient at Pd1, Pd2 and Pd3 is what is left of large parts that cancel. In our repeats of gradients over 0.3 × 10²¹ V/m² that passed our other checks, our DFT code's and VASP's sizes differed by over a quarter at 3 of 36 sites of Pd and 12 of 55 of Pt.", "At Pd1, Pd2, Pd3 and Zn, a coarser mesh of k-points may change the gradient by up to a quarter, or by 0.04 × 10²¹ V/m² where it is small.", "Where the asymmetry is near 1, Vzz's sign and axis say little."]}, "run_times": {"this_property": ["Our DFT code, r²SCAN single point with electric field gradients, 2 runs (11 atoms, spin-polarised): 57 s (1,152 k-points) and 75 s (540 k-points) on 16 vCPUs.", "Our DFT code, r²SCAN single point (11 atoms, 640 k-points, spin-polarised): 78 s on 16 vCPUs (Intel Xeon).", "Together these used 56 vCPU-minutes."]}}